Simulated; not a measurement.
{"formula": "C44H32", "space_group": "P-1", "property": "effective masses", "method": {"name": "r²SCAN+rVV10 without spin–orbit coupling or phonons, as the bare bands' conductivity masses, averaged over each edge's carriers at 300 K", "program": "The DFT code and BoltzTraP2 26.3.1", "known_error": "We have no test on crystals of molecules, whose masses depend strongly on the functional, and whose real carriers often hop as small polarons."}, "notes": ["A carrier's mass is the harmonic mean over directions.", "The distance to the next band is the least at one k-point, among the states within 0.1 eV of the edge.", "Values are capped at 50 mₑ. A heavier mass is only rough, and the interpolation's noise can make it far too light.", "Coordinates of k are in the reciprocal axes of the conventional cell."], "caution": "The crystal's structure or ground state is in some doubt; see the notes after the results.", "structure": {"cell": {"a": 8.794, "b": 10.13, "c": 10.087, "alpha": 113.97, "beta": 111.09, "gamma": 100.8}, "sites": [["C", "2i", 0.0186, 0.2888, 0.2267], ["C", "2i", 0.0523, 0.8336, 0.7835], ["C", "2i", 0.0908, 0.429, 0.2464], ["C", "2i", 0.1118, 0.1063, 0.894], ["C", "2i", 0.1254, 0.9734, 0.79], ["C", "2i", 0.149, 0.2434, 0.887], ["C", "2i", 0.1612, 0.5624, 0.2789], ["C", "2i", 0.1908, 0.9768, 0.6779], ["C", "2i", 0.1951, 0.2461, 0.7721], ["C", "2i", 0.2164, 0.1155, 0.6661], ["C", "2i", 0.2241, 0.8522, 0.5787], ["C", "2i", 0.2335, 0.7148, 0.3104], ["C", "2i", 0.2449, 0.8517, 0.4457], ["C", "2i", 0.258, 0.7313, 0.6234], ["C", "2i", 0.2641, 0.1215, 0.5507], ["C", "2i", 0.2722, 0.7287, 0.1935], ["C", "2i", 0.2735, 0.9919, 0.4371], ["C", "2i", 0.313, 0.9991, 0.3151], ["C", "2i", 0.3167, 0.8715, 0.1982], ["C", "2i", 0.3962, 0.8009, 0.805], ["C", "2i", 0.4106, 0.6733, 0.8464], ["C", "2i", 0.4723, 0.5604, 0.7454], ["H", "2i", 0.0618, 0.1004, 0.976], ["H", "2i", 0.1328, 0.3428, 0.9681], ["H", "2i", 0.1365, 0.6454, 0.5935], ["H", "2i", 0.2142, 0.3475, 0.7579], ["H", "2i", 0.2604, 0.6243, 0.0923], ["H", "2i", 0.2906, 0.2283, 0.5465], ["H", "2i", 0.3091, 0.665, 0.5477], ["H", "2i", 0.2813, 0.6088, 0.8258], ["H", "2i", 0.3378, 0.1089, 0.3163], ["H", "2i", 0.3469, 0.8772, 0.1051], ["H", "2i", 0.3661, 0.8853, 0.8899], ["H", "2i", 0.373, 0.4885, 0.6138], ["H", "2i", 0.406, 0.3752, 0.2453], ["H", "2i", 0.4744, 0.1336, 0.1732], ["H", "2i", 0.4992, 0.5189, 0.2103], ["H", "2i", 0.4966, 0.2714, 0.0214]], "relaxed_in": "r²SCAN+rVV10", "starting_structure": "a measured one from the Crystallography Open Database"}, "values": {"electron_mass_mₑ": 1.2, "electron_masses_by_direction_mₑ": {"at 20° from b": 0.59, "at 9° from a": 1.4, "normal to the ab plane": "over 50"}, "electron_density_of_states_mass_mₑ": 2.4, "effective_density_of_conduction_states_at_300_K_per_cm3": 9.4e+19, "conduction_bottom_at": "zone-boundary point k = (0.5, 0, −0.5)", "distance_to_the_next_conduction_band_eV": 0.7, "hole_mass_mₑ": 1.7, "hole_masses_by_direction_mₑ": {"at 8° from [110]": 0.64, "at 17° from [1−10]": 7.3, "at 6° from the normal to the ab plane": 37}, "hole_density_of_states_mass_mₑ": 4.0, "effective_density_of_valence_states_at_300_K_per_cm3": 2e+20, "valence_top_at": "zone-boundary point k = (0.5, 0, 0)", "distance_to_the_next_valence_band_eV": 0.54}, "ground_state": {"method": "r²SCAN+rVV10", "program": "dft", "energy_above_hull_meV_per_atom": 236, "magnetic_order": "none"}, "notes_on_the_results": {"notes": ["Electrons, whose edge lies at the zone-boundary point k = (0.5, 0, −0.5): 0.59 mₑ at 20° from b, 1.42 at 9° from a and 55 normal to the ab plane, with a harmonic mean of 1.24. Their density-of-states mass, with all bands and valleys, is 2.42 mₑ. At the edge's own wavevector, the next band lies 0.87 eV higher. Among the states within 0.1 eV of the edge, that vertical distance falls to about 0.70 eV.", "The remaining notes are on the crystal's structure and ground state.", "Its volume ends 6% smaller than in the measured structure from which it began. The calculation leaves out thermal and zero-point expansion.", "In our tests on crystals of molecules, so narrow a gap in r²SCAN+rVV10 was typically 25 to 40% narrower than HSE06's, which may itself be too narrow."]}, "run_times": {"this_property": ["r²SCAN+rVV10 single point with band energies, 5 runs (76 atoms, 18 k-points): from 16 s (bands at 42 k-points) to 67 s (bands at 320 k-points) on 16 vCPUs (AMD EPYC), summing to 3.9 min.", "BoltzTraP2, band interpolation and Boltzmann transport (76 atoms, 2 bands, 550 irreducible k-points): 5 s on 4 vCPUs (AMD EPYC).", "Together these used 62 vCPU-minutes."]}}